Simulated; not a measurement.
{"formula": "MgFe2O4", "space_group": "Imma", "property": "the elastic constants, and the bulk, shear and Young's moduli", "method": {"name": "small strains, starting from the crystal as relaxed in vdW-DF2", "program": "VASP 6.6.1", "run_in": "vdW-DF2", "as_run": ["VASP strained the relaxed crystal, in vdW-DF2."], "in_general": "The cell is strained slightly along each independent direction, its atoms are relaxed, and the elastic constants are read from the stresses, in the ground state's own method and magnetic order. The moduli are Hill's means for a dense polycrystal at 0 K. They say how a perfect crystal gives at first, and nothing of when it yields or breaks. Our DFT code, VASP or ABINIT gives the forces and stresses, and our own scripts fit the constants to them. Outside our DFT code they also relax the atoms, and they correct VASP's stress for its cutoff.", "caveats": ["The ground state's runs didn't search the filling of the open d or f shell, so a state of lower energy, perhaps with a gap, may have been missed.", "The real crystal is a cubic spinel that is mostly inverse, with Mg and Fe mixed on the octahedral sites. This is an ordered model of the wholly inverse one, in Imma, whose a and b axes lie at 45° to the cube's."]}, "notes": ["VASP strained the relaxed crystal, in vdW-DF2."], "caution": "Some of these results are doubtful; see the notes after them.", "values": {"bulk_modulus_in_GPa": null, "shear_modulus_in_GPa": null, "Young's_modulus_in_GPa": null}, "structure": {"cell": {"a": 6.015, "b": 6.075, "c": 8.458}, "sites": [["Mg", "4a", 0, 0, 0], ["Fe", "4c", 0.25, 0.25, 0.25], ["Fe", "4e", 0, 0.25, 0.6212], ["O", "8h", 0, 0.0106, 0.25], ["O", "8i", 0.2399, 0.25, 0.0137]], "relaxed_in": "vdW-DF2", "starting_structure": "a guess, made by putting its elements into the structure of NiFe2O4 from the Materials Project"}, "notes_on_the_results": {"notes": ["Stiffness: no reliable result. The energy jumps in a strained cell, as it does where the electrons end in another state, so the stresses give no reliable elastic constants.", "A linear fit to the stresses all the same gives, in GPa, C₁₁ = 241, C₁₂ = 44.4, C₁₃ = 103, C₂₂ = 180, C₂₃ = 89.3, C₃₃ = 214, C₄₄ = 86.9, C₅₅ = 89.1, C₆₆ = 51.2 (atoms relaxed under strains of about 2%, x along a and y in the plane of a and b). Hill's mean of those gives a bulk modulus of 121 GPa and a shear modulus of 69.2 GPa. These numbers may be far off, and don't count as results."]}, "run_times": {"this_calculation": ["The learned potential PET-OMat, finite-difference Hessian to precondition DFT's relaxation, 7 runs (14 atoms): 14 to 17 s each on 4 vCPUs (AMD EPYC), summing to 1.8 min.", "VASP, vdW-DF2 relaxation in a fixed cell for the elastic constants, 7 runs (14 atoms, 10×10×10 k-mesh, spin-polarised): from 31 min (2 steps) to 2.9 h (6 steps) on 16 vCPUs, summing to 12 h.", "Together these used 191 vCPU-hours."]}}